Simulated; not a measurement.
{"formula": "Cu2ZnGeTe4", "space_group": "I-4", "property": "point defect", "of": {"defect": "Li on Zn's site"}, "method": {"name": "r²SCAN+rVV10 supercell at one k-point, searched from several starting structures in PBEsol, corrected for its size, and set against HSE06's band edges", "program": "VASP 6.6.1, with our DFT code for the band edges and the permittivity, and pydefect 0.10.1 for the correction", "known_error": "Twenty-four acceptors' levels were 0.26 eV from measured ones on average, and mostly too deep; formation energies were 0.5 eV off for Schottky and Frenkel pairs, nearly all in halides, and a like calculation of neutral oxygen vacancies was 0.8 eV off; those tests had no host whose gap r²SCAN closes."}, "notes": ["The remaining notes are on the crystal's structure and ground state.", "r²SCAN+rVV10 puts Cu's and Ag's filled d levels too high, so such a compound's gap is typically 0.6 to 1.1 eV too narrow, and can close."], "caution": "Some of these results are doubtful; see the notes after them.", "structure": {"cell": {"a": 5.991, "c": 11.923}, "sites": [["Cu", "2a", 0, 0, 0], ["Cu", "2c", 0, 0.5, 0.25], ["Zn", "2b", 0, 0, 0.5], ["Ge", "2d", 0, 0.5, 0.75], ["Te", "8g", 0.239, 0.2491, 0.1236]], "relaxed_in": "r²SCAN+rVV10", "starting_structure": "a calculated one from the Materials Project"}, "values": {"host_band_gap_eV": 0.55, "stable_charges": [0, -1], "transition_levels": [{"charges": "0/-1", "above_valence_band_eV": 0.02, "below_conduction_band_eV": 0.53, "kind": "shallow acceptor"}], "formation_energy_with_fermi_level_at_valence_band_top_eV": {"0": 0.47, "-1": 0.49}, "formation_energy_with_fermi_level_in_mid_gap_eV": 0.22, "growth_for_these_energies": {"favours_the_defect": "most", "chemical_potentials_from_elements_at_0_K_eV": {"Li": -1.8, "Zn": -1.07}, "in_equilibrium_with": ["the phases into which the crystal would decompose, in its place", "solid ZnTe from the Materials Project", "solid Cu₃GeTe₄ (structure by analogy)", "solid LiGeTe₂ from the Materials Project"]}}, "ground_state": {"method": "r²SCAN+rVV10", "program": "our DFT code", "energy_above_hull_meV_per_atom": 11, "magnetic_order": "none"}, "notes_on_the_results": {"notes": ["Charges from +1 to −1 were calculated, in a supercell of 48 atoms whose images lie 11.2 Å apart. There, at one mean-value k-point, away from Γ, VASP relaxed six defect structures with PBEsol, and then, with r²SCAN+rVV10, the best at each charge that the defect held. A relaxation stops, often at its first step in the second functional, once it is predicted to gain under 4 meV more in the first or 8 meV in the second, and that gain is counted. One that runs out of steps may have up to 50 meV left. The size correction (after Kumagai and Oba) uses a static permittivity of 14.5 to 14.8 by axis, from our DFT code's perturbation theory with r²SCAN. That functional gives this crystal a direct gap of only 0.22 eV, so the permittivity is a rough one, from a coarse k-mesh that avoids the points of high symmetry.", "Aligned by the mean electrostatic potential, HSE06's valence-band top lies 0.38 eV below r²SCAN+rVV10's, and its conduction-band bottom 0.12 eV above r²SCAN+rVV10's, whose gap is 0.05 eV with the supercell's settings. Since its bands meet or nearly do, r²SCAN+rVV10's edges needn't be the same states as HSE06's, so whatever rests on them is rough. Spin–orbit coupling is left out, and may narrow that gap by up to a few tenths of an eV. Unless it is said below, a deep level stays put while those edges move, so its depth changes by that edge's shift.", "The level (0/−1) is shallow: no deeper state of its hole was found by a search that began in PBEsol, and a hydrogen-like model with a calculated band mass of 0.33 free-electron masses binds it by roughly 0.021 eV.", "At a charge of −1, it has 4 Te at 2.63 Å, where Zn had 4 Te at 2.62 Å.", "These energies put the crystal 11 meV per atom above its competing phases of other formulas, which is within the functional's error, so it is taken as level with them, which narrows the chemical potentials' range or fixes them.", "With the Fermi level less than 0.05 eV below the conduction-band bottom its energy is below zero, so it would form until it had pushed the Fermi level back.", "With so narrow a gap in r²SCAN the bands are far from parabolic, so the band mass is rough, and so is a shallow level's depth. Only the nearest neighbours are listed, so longer bonds may be left out."]}, "run_times": {"this_property": ["Our DFT code, r²SCAN single point, 2 runs (8 atoms): 10 s (4×4×4 k-mesh) and 24 s (432 k-points) on 4 vCPUs (AMD EPYC).", "Our DFT code, r²SCAN single point with band energies (8 atoms, 200 k-points, bands at 162 k-points): 18 s on 16 vCPUs (AMD EPYC).", "Our DFT code, r²SCAN single point with band energies, 3 runs (8 atoms): from 11 s (5×5×5 k-mesh, bands at 4 k-points) to 15 s (200 k-points, bands at 3 k-points) on 4 vCPUs (AMD EPYC), summing to 41 s.", "Our DFT code, HSE06 single point with band energies, 2 runs (8 atoms, 75 k-points, bands at 3 k-points): 68 to 72 s each on 16 vCPUs (AMD EPYC).", "Our DFT code, HSE06 single point (8 atoms, 75 k-points): 43 s on 16 vCPUs (AMD EPYC).", "Our DFT code, r²SCAN DFPT permittivity and Born charges with their ground state (8 atoms, 4×4×4 k-mesh): 3.2 min on 16 vCPUs (AMD EPYC).", "Our DFT code, r²SCAN DFPT Γ-point phonons with their ground state (8 atoms, 4×4×4 k-mesh): 11 min on 16 vCPUs (AMD EPYC).", "pydefect, finite-size charge corrections, 5 runs: 2 to 3 s each on 4 vCPUs (AMD EPYC), summing to 13 s.", "Its runs, timed or not, include those on the perfect crystal, and any on an element, but not those behind its hull of competing phases."]}}